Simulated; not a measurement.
{"formula": "NaSn2Cl5", "space_group": "Pnnm", "property": "band gap under pressure", "method": {"name": "r²SCAN+rVV10, from cells of slightly less and more volume with the shape and atoms relaxed, at 0 K", "program": "dft", "known_error": "In our tests of r²SCAN on nine mostly stiff crystals without moments, the gap's dE/d ln V was on average 1.0 eV from the measured one and its dE/dP 7 meV per GPa, though a soft crystal's error per GPa can be many times that."}, "notes": ["The slopes leave out spin–orbit coupling, which can change them.", "The remaining notes are on the crystal's structure and ground state.", "The gap of a halide in r²SCAN+rVV10 is typically 25 to 35% too narrow, by our tests."], "caution": "The crystal's structure or ground state is in some doubt; see the notes after the results.", "structure": {"cell": {"a": 8.155, "b": 11.834, "c": 8.649}, "sites": [["Na", "4e", 0, 0, 0.2484], ["Sn", "4g", 0.0387, 0.3262, 0], ["Sn", "4g", 0.4598, 0.8289, 0], ["Cl", "4f", 0, 0.5, 0.2955], ["Cl", "4g", 0.1625, 0.8996, 0], ["Cl", "4g", 0.3099, 0.439, 0], ["Cl", "8h", 0.1726, 0.2067, 0.2187]], "relaxed_in": "r²SCAN+rVV10", "starting_structure": "a calculated one from the Materials Project"}, "values": {"gap_slope_with_pressure_meV_per_GPa": -143, "gap_slope_with_log_volume_eV": 2.54, "least_direct_gap_slope_with_log_volume_eV": 2.54, "hydrostatic_bulk_modulus_GPa": 17.7}, "ground_state": {"method": "r²SCAN+rVV10", "program": "dft", "energy_above_hull_meV_per_atom": 0, "band_gap_eV": 3.23, "band_gap_with_spin_orbit_eV": 3.19, "magnetic_order": "none"}, "notes_on_the_results": {"notes": ["With 2% less and more volume (steps of 0.02 in ln V), and the shape and atoms relaxed, the pressure changes by +0.38 and −0.33 GPa, which is a bulk modulus of 17.7 GPa. Each 1% of volume changes a by 0.49%, b by 0.24% and c by 0.27%.", "The r²SCAN+rVV10 gap changes by −55 meV when squeezed and by +47 meV when stretched, so dE/d ln V is 2.54 eV and dE/dP is −143.4 meV per GPa.", "The gap stays direct, so the least direct gap has nearly the same slope.", "The remaining notes are on the crystal's structure and ground state.", "Learned potentials relaxed some other structures of this formula and put them higher, and DFT didn't calculate them, so one may still be lower."]}, "run_times": {"this_property": ["r²SCAN+rVV10 relaxation in a fixed cell, 8 runs (32 atoms, 72 k-points): from 21 s (1 step) to 2.4 min (6 steps) on 16 vCPUs, summing to 9.7 min.", "r²SCAN+rVV10 single point with band energies, 3 runs (32 atoms, 18 k-points, bands at 19 k-points): 13 s each on 16 vCPUs (AMD EPYC), summing to 39 s.", "Together these used 2.7 vCPU-hours."]}}